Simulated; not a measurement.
{"formula": "La2MgCoAl", "space_group": "P4/mmm", "property": "relaxed structure and formation energy", "method": {"name": "r²SCAN", "program": "dft", "known_error": "On magnetic metals in our tests, it missed measured formation enthalpies by 0.08 eV per atom and volumes by 2% on average. Its competing phases and elements may have used any of our builds. Put on one zero, their energies agreed within 0.13 meV per atom in nine of ten, but about one magnetic run in fifty ended in another state."}, "notes": ["A learned potential took the relaxation's first steps, and DFT finished it. No distortion of lower symmetry was looked for, except any that an order of spins or orbitals brings, so the crystal may be unstable against one.", "The hull is built from a list of measured and predicted phases of these elements, in the same method. Most of those were relaxed by a learned potential and then loosely by DFT, which in a few left the potential's cell as it was.", "In our tests the cohesive energies of 22 transition metals missed by 0.4 eV per atom on average, and a compound carries its elements' errors in proportion.", "The states at the Fermi level are averaged over about 0.1 eV.", "Our list of phases has no other structure of this formula, so none was compared.", "r²SCAN puts the magnetic metals Cr, Fe and Co too low in energy beside many of their compounds, so one that has been made can seem unstable, most of all where that element is among its competing phases. In our tests, the formation energies of CoSb, Co₂P, Zr₂Co, HfCo₂, FeGe, FeSi and Cr₃Si lay about 0.1 to 0.2 eV per atom above measured ones, but those of Pt's alloys with Cr or Fe (CrPt₃, FePt, FePt₃ and Fe₃Pt) lay about as far below."], "caution": "Some of these results are doubtful; see the notes after them.", "values": {"formation_energy_eV_per_atom": -0.142, "energy_above_hull_meV_per_atom": 129, "cohesive_energy_eV_per_atom": 3.72, "band_gap_eV": 0.0, "states_at_fermi_level_per_eV_per_atom": 0.86, "unenhanced_sommerfeld_coefficient_mJ_per_K2_per_mol_of_atoms": 2.02, "density_g_per_cm3": 4.85, "volume_Å3_per_atom": 26.57, "magnetic_order": "ferromagnetic", "kind_of_order_is_decided_in_this_method": true, "net_moment_μB_per_formula_unit": 0.6, "dimensions_of_bonding": 3, "is_polar": false, "nearest_neighbours_Å": {"Co–Al": 2.36, "La–Co": 2.65, "La–Mg": 3.55}, "neighbours": {"La": "2 Co at 2.65 Å (180° apart), 4 Mg at 3.55 Å, 4 Al at 3.55 Å and 4 La at 3.75 Å", "Mg": "8 La at 3.55 Å", "Co": "2 Al at 2.36 Å (180° apart) and 4 La at 2.65 Å", "Al": "2 Co at 2.36 Å (180° apart)"}, "shortest_distances_of_other_pairs_Å": {"Mg–Al": 3.75}, "lowest_mixture_of_other_formulas": [{"formula": "LaMg", "space_group": "Pm-3m", "share_of_atoms": 0.4, "formation_energy_eV_per_atom": -0.125, "structure_is_from": "the Materials Project"}, {"formula": "CoAl", "space_group": "Pm-3m", "share_of_atoms": 0.343, "formation_energy_eV_per_atom": -0.537, "structure_is_from": "the Materials Project"}, {"formula": "La4Co", "space_group": "I4_1/amd", "share_of_atoms": 0.143, "formation_energy_eV_per_atom": -0.05, "structure_is_from": "Alexandria"}, {"formula": "La3Al", "space_group": "P6_3/mmc", "share_of_atoms": 0.114, "formation_energy_eV_per_atom": -0.259, "structure_is_from": "the Materials Project"}], "energy_above_that_mixture_meV_per_atom": 129}, "structure": {"cell": {"a": 5.301, "c": 4.728}, "sites": [["La", "2e", 0, 0.5, 0.5], ["Mg", "1a", 0, 0, 0], ["Co", "1d", 0.5, 0.5, 0.5], ["Al", "1c", 0.5, 0.5, 0]], "relaxed_in": "r²SCAN", "before_relaxation": {"source": "a calculated one from the Alexandria database", "space_group": "P4/mmm", "cell": {"a": 5.325, "c": 4.727}, "sites": [["La", "2e", 0, 0.5, 0.5], ["Mg", "1a", 0, 0, 0], ["Co", "1d", 0.5, 0.5, 0.5], ["Al", "1c", 0.5, 0.5, 0]]}}, "notes_on_the_results": {"notes": ["The formation energy is relative to double hcp La, hcp Mg, ferromagnetic fcc Co (lower in r²SCAN than its usual form) and fcc Al.", "DFT often gives a metal weak moments that the real one lacks, so this one's may not be real."]}, "run_times": {"relaxation_and_ground_state": ["The learned potential PET-OMat, first guess at the structure, which DFT may not use (5 atoms): 7 s on 4 vCPUs (AMD EPYC).", "r²SCAN single point, 11 runs: from 6 s (5 atoms, 250 k-points, light settings) to 33 s (5 atoms, 686 k-points, spin-polarised) on 4 vCPUs (Intel Xeon), summing to 3.5 min.", "r²SCAN single point, 2 runs (spin-polarised): 19 s (20 atoms, 64 k-points, light settings) and 25 s (10 atoms, 350 k-points) on 16 vCPUs (Intel Xeon).", "r²SCAN relaxation, 2 runs (5 atoms, 288 k-points, spin-polarised, 4 steps): 30 to 31 s each on 4 vCPUs (Intel Xeon).", "r²SCAN single point with band energies (5 atoms, 700 k-points, bands at 174 k-points, spin-polarised): 27 s on 16 vCPUs (Intel Xeon).", "Together these used 38 vCPU-minutes."]}}